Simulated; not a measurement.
{"material": "amorphous As₁₉Ge₆Se₇₅", "family": "infrared chalcogenide glasses", "design": {"base": "Se", "second": "As", "second_percent": 19, "third": "Ge", "third_percent": 6, "fourth": null, "fourth_percent": 0}, "nominal_atomic_percent": {"As": 19.0, "Ge": 6.0, "Se": 75.0}, "method": "One cell of this glass, which learned potentials quenched from the melt and DFT then relaxed. One cell's values scatter about the glass's. The melts were cooled under a load, which was chosen to bring six trial glasses near their measured densities. So fast a quench leaves more disorder than a real glass has, and the composition may really crystallise or unmix. VASP then calculated the cells in r²SCAN+rVV10 at one k-point, without spin. A cell counts as relaxed if no force is over 0.15 eV/Å. A learned potential proposes how the ions follow a strain or a field, and directions in which it slides are pinned. That can leave one cell's modulus a fifth too high. The moduli are Voigt's averages, an upper bound. Neighbours are counted within 0.4 Å of the sum of their covalent radii but not across four-membered rings, and their means are over the atoms. The mean bond length averages each kind of bond's median. The formation energy is from the elements' crystals and molecules, whose runs had their own cutoff and k-meshes, with no correction. The electrons' responses are plain r²SCAN's. The spectrum is of independent electrons on a finer mesh, with the empty bands raised by HSE06's shift. Tauc's line is fitted where α is 100,000 to 400,000 per cm. The index is at 1550 nm, from that spectrum alone. The index leaves out the defects' absorption, below the Tauc gap or under 0.25 eV in r²SCAN. A nearly gapless cell's index can be a fifth from the others'.", "check_against_measurements": {"summary": "Against measurements on chalcogenide films and glasses, this method's mean error, and its root-mean-square error in a change, were: density 3% low and 4% (32 cases, and 1 with no value); Young's modulus 14% low and 20% (32 cases); index 7% high and 11% (18 cases); dielectric constant κ 4% high and 24% (8 cases, and 2 with no value); Tauc gap 22% low and 29% (27 cases). Over amorphous materials of all sorts, they were 1% high and 2% for 50 bond lengths, and 1% high and 13% for 53 coordination numbers. Between like materials the Tauc gap did no better than predicting no change. There were too few cases to judge dielectric constant κ. No formation energy or thermal conductivity was compared.", "properties": {"density": {"bar": "met", "least_change_taken_as_resolved": "10%"}, "Young's modulus": {"bar": "missed, with an error in a change of 20%, against a bar of 13% and 44% for predicting no change", "least_change_taken_as_resolved": "22%"}, "refractive index": {"bar": "missed, with an error in a change of 11%, against a bar of 3.5% and 22% for predicting no change", "least_change_taken_as_resolved": "13%"}, "mean bond length": {"bar": "missed, with an error in a change of 2.7% among films, against a bar of 2% and 22% for predicting no change", "least_change_taken_as_resolved": "4%"}, "mean coordination number": {"bar": "missed, with an error in a change of 13% (15% among films), against a bar of 10% and 69% for predicting no change", "least_change_taken_as_resolved": "17%"}}, "failed": {"Tauc gap, between like materials": "an error in a change of 29%, against a bar of 9% and 24% for predicting no change"}}, "atoms_in_the_cell": {"As": 18, "Ge": 6, "Se": 73}, "density_g_per_cm3": 4.4, "youngs_modulus_gpa": 16.08, "mean_coordination": 2.309, "mean_bond_length_angstrom": 2.395, "formation_energy_ev_per_atom": -0.02, "bulk_modulus_gpa": 13.261, "shear_modulus_gpa": 6.195, "failures": [], "structure_from_the_learned_potential": {"cubic_cell_side_angstrom": 14.176, "positions_angstrom": {"As": [[1.096, 3.101, 5.836], [12.198, 1.159, 2.222], [10.178, 5.824, 1.821], [8.145, 10.21, 8.576], [9.53, 9.522, 0.36], [2.036, 13.938, 6.608], [7.002, 6.221, 1.145], [12.842, 10.594, 2.182], [3.491, 9.401, 11.646], [6.257, 3.145, 3.121], [10.918, 5.889, 11.2], [1.71, 8.892, 8.606], [13.825, 5.595, 13.203], [8.953, 0.778, 3.966], [6.197, 8.142, 9.847], [10.195, 6.693, 7.957], [13.74, 1.586, 13.254], [10.43, 2.663, 10.913]], "Ge": [[2.67, 3.643, 12.8], [12.025, 13.579, 11.204], [6.453, 3.024, 6.318], [1.43, 10.994, 4.571], [6.329, 14.092, 8.221], [8.046, 4.285, 9.16]], "Se": [[8.575, 4.372, 0.767], [9.854, 0.485, 1.779], [4.676, 2.396, 4.882], [1.587, 9.436, 0.497], [0.857, 7.015, 7.335], [2.189, 3.568, 2.562], [1.748, 12.519, 2.771], [5.434, 7.3, 12.641], [11.169, 13.696, 8.986], [12.707, 4.281, 0.568], [8.372, 7.117, 2.925], [4.701, 10.082, 9.689], [8.117, 2.335, 10.487], [7.988, 9.393, 10.851], [5.032, 3.526, 12.646], [13.676, 9.606, 9.243], [3.284, 9.594, 5.221], [10.637, 0.878, 12.491], [0.418, 1.375, 7.381], [5.916, 12.651, 11.647], [5.133, 5.08, 2.212], [12.493, 13.845, 4.097], [5.141, 0.579, 0.46], [13.308, 13.907, 0.684], [2.809, 5.735, 7.33], [7.563, 13.085, 10.081], [10.509, 9.57, 6.015], [5.505, 13.313, 2.398], [5.69, 10.066, 0.232], [1.892, 11.287, 11.507], [8.007, 11.976, 6.181], [6.841, 0.103, 13.212], [3.005, 13.341, 8.737], [12.071, 5.688, 9.116], [8.52, 6.015, 10.73], [7.643, 4.303, 4.747], [11.952, 11.434, 12.186], [3.572, 13.883, 3.495], [10.739, 4.156, 3.482], [2.007, 11.585, 13.826], [7.158, 8.293, 7.543], [0.862, 1.943, 3.719], [13.464, 9.052, 0.429], [11.332, 7.337, 5.933], [13.882, 9.44, 4.033], [3.765, 6.011, 5.193], [12.97, 4.912, 3.738], [2.021, 5.691, 13.776], [5.119, 9.888, 3.847], [11.132, 8.311, 11.479], [13.168, 4.32, 6.022], [5.811, 4.279, 8.263], [7.664, 10.798, 1.272], [5.725, 12.328, 6.719], [4.889, 8.546, 1.869], [1.95, 5.59, 3.722], [1.921, 1.676, 13.895], [10.563, 10.023, 8.292], [2.258, 7.615, 10.57], [1.882, 3.776, 10.551], [9.459, 4.487, 7.265], [11.534, 1.833, 8.928], [13.876, 3.902, 11.347], [8.583, 12.566, 3.991], [10.702, 9.524, 2.525], [7.89, 1.269, 7.037], [13.475, 8.268, 11.23], [0.587, 12.016, 6.577], [4.36, 1.095, 8.88], [10.975, 0.915, 5.354], [0.077, 0.135, 11.341], [5.163, 5.417, 11.272], [9.934, 11.646, 13.468]]}}, "structure_relaxed_by_dft": {"cubic_cell_side_angstrom": 14.176, "positions_angstrom": {"As": [[1.032, 3.108, 5.761], [12.099, 1.178, 2.159], [10.218, 5.609, 1.311], [8.392, 10.324, 8.657], [9.507, 9.41, 0.269], [1.794, 13.958, 6.664], [7.012, 5.411, 0.614], [12.806, 10.279, 2.236], [3.577, 9.346, 11.663], [6.265, 3.175, 3.315], [11.147, 6.052, 10.948], [1.811, 9.053, 8.552], [13.886, 5.492, 12.988], [8.869, 0.842, 3.996], [6.302, 8.418, 9.978], [9.993, 6.534, 7.764], [13.821, 1.533, 13.137], [10.411, 2.436, 10.863]], "Ge": [[2.727, 3.53, 12.546], [12.063, 13.36, 11.331], [6.411, 3.27, 6.493], [1.261, 11.027, 4.716], [6.193, 0.023, 8.3], [8.055, 4.26, 9.391]], "Se": [[8.929, 3.591, 0.938], [9.726, 0.434, 1.798], [4.592, 2.697, 5.069], [1.795, 9.222, 0.814], [0.875, 7.216, 7.244], [2.205, 3.575, 2.447], [1.526, 12.597, 2.958], [5.812, 7.079, 13.33], [11.046, 13.19, 9.186], [12.841, 4.083, 0.331], [8.182, 6.923, 2.036], [4.788, 10.294, 9.811], [7.999, 2.374, 10.796], [8.159, 9.576, 10.984], [5.108, 3.423, 12.421], [13.861, 9.827, 9.388], [3.284, 10.013, 5.53], [10.683, 0.761, 12.535], [0.151, 1.447, 7.27], [5.752, 12.864, 11.824], [5.086, 4.82, 1.93], [12.421, 13.983, 4.104], [5.323, 1.032, 0.676], [13.335, 13.95, 0.705], [2.814, 5.964, 6.857], [7.358, 13.154, 10.185], [10.0, 9.285, 5.746], [5.254, 13.461, 2.384], [5.723, 10.202, 0.566], [1.962, 11.122, 11.823], [8.11, 12.194, 6.423], [6.889, 0.083, 13.48], [2.818, 13.412, 8.783], [12.137, 6.175, 8.768], [8.693, 6.131, 10.719], [7.582, 4.517, 4.853], [12.232, 11.361, 12.583], [3.437, 13.934, 3.679], [10.703, 4.28, 3.245], [2.24, 11.374, 14.15], [7.154, 8.496, 7.705], [0.674, 2.16, 3.56], [13.685, 8.781, 0.568], [10.756, 7.018, 5.508], [13.833, 9.32, 4.215], [3.561, 6.426, 4.682], [12.981, 4.954, 3.544], [2.081, 5.589, 13.517], [4.992, 10.369, 4.013], [11.313, 8.427, 11.513], [13.233, 4.607, 5.85], [5.855, 4.552, 8.445], [7.839, 10.778, 1.413], [5.772, 12.364, 6.816], [4.951, 8.739, 2.223], [1.847, 5.794, 3.22], [2.042, 1.554, 13.652], [10.673, 9.745, 7.933], [2.432, 7.637, 10.395], [1.92, 3.681, 10.306], [9.572, 4.131, 7.557], [11.215, 1.326, 8.869], [13.912, 3.814, 11.105], [8.607, 12.626, 4.16], [10.776, 8.946, 2.35], [7.77, 1.417, 7.148], [13.654, 8.27, 11.214], [0.306, 12.06, 6.681], [4.186, 1.15, 8.936], [10.935, 1.151, 5.289], [0.087, 14.151, 11.251], [5.389, 5.577, 11.533], [10.143, 11.615, 13.734]]}}, "run_times": ["melt and quench on a learned NEP in LAMMPS, and an anneal on PET-MAD-S 1.6, 6 runs (97 to 103 atoms): 1,059 to 1,240 s each on 4 vCPUs (AMD EPYC).", "r²SCAN+rVV10 relaxation in VASP, 6 runs (97 to 103 atoms): 717 to 1,673 s each on 16 vCPUs (AMD EPYC, Intel Xeon).", "r²SCAN response to a field in VASP, 4 runs (97 to 103 atoms): 935 to 3,895 s each on 16 vCPUs (AMD EPYC, Intel Xeon).", "r²SCAN+rVV10 force constants in VASP, 4 runs (97 to 103 atoms): 486 to 1,471 s each on 16 vCPUs (AMD EPYC, Intel Xeon).", "r²SCAN+rVV10 elastic constants in VASP, 6 runs (97 to 103 atoms): 593 to 1,098 s each on 16 vCPUs (AMD EPYC, Intel Xeon).", "HSE06 levels in VASP, 4 runs (97 to 103 atoms): 169 to 239 s each on 16 vCPUs (AMD EPYC, Intel Xeon).", "r²SCAN optical spectrum in VASP, 4 runs (97 to 103 atoms): 418 to 599 s each on 16 vCPUs (AMD EPYC, Intel Xeon)."]}